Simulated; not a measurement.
{"formula": "Ba5Co5O14", "space_group": "C2", "property": "a calculation that gave no result", "of": {"calculation": "a slab", "settings": {"faces": 3, "most_electrons": 3000, "hybrid_electrons": 1650, "states": true, "thickness": 12, "hybrid": true}, "face": "(1 1 0)"}, "method": {"name": "a slab, for the crystal as relaxed in r²SCAN+U (U = 2.3 eV on Co)", "program": "dft"}, "notes": ["The remaining notes are on the crystal's structure and ground state.", "In our tests on oxides, the gap in r²SCAN with a U missed measured ones by 0.5 eV on average, and was about as often too wide as too narrow.", "r²SCAN+U can choose the wrong magnetic order, or give one to a crystal that really has none.", "With a U, an order of the d orbitals can distort a crystal far more than it really does."], "caution": "The crystal's structure or ground state is in some doubt; see the notes after the results.", "structure": {"cell": {"a": 9.828, "b": 5.663, "c": 11.868, "beta": 90.02}, "sites": [["Ba", "2a", 0, 0, 0], ["Ba", "4c", 0.1661, 0.4843, 0.7713], ["Ba", "4c", 0.1678, 0.4814, 0.4195], ["Co", "2b", 0, 0.9814, 0.5], ["Co", "4c", 0.0025, 0.9827, 0.2916], ["Co", "4c", 0.1672, 0.4839, 0.1388], ["O", "4c", 0.0712, 0.2004, 0.6009], ["O", "4c", 0.0707, 0.763, 0.6019], ["O", "4c", 0.0798, 0.2315, 0.1981], ["O", "4c", 0.08, 0.7446, 0.191], ["O", "4c", 0.1485, 0.981, 0.3967], ["O", "4c", 0.1643, 0.9862, 0.8011], ["O", "4c", 0.168, 0.4636, 0.9928]], "relaxed_in": "r²SCAN+U (U = 2.3 eV on Co)", "starting_structure": "a calculated one from the Materials Project"}, "ground_state": {"method": "r²SCAN+U", "program": "dft", "energy_above_hull_meV_per_atom": 2, "magnetic_order": "ferrimagnetic", "kind_of_order_is_decided_in_this_method": false}, "notes_on_the_results": {"notes": ["The slab of (1 1 0) gave no values. A run needed more time or memory than it was given.", "The remaining notes are on the crystal's structure and ground state.", "The crystal's relaxation began in space group P-3m1 with 24 atoms in the primitive cell, and didn't keep that symmetry.", "The magnetic order is undecided, since the lowest states are too close to rank with confidence."]}, "run_times": {"this_calculation": ["The learned potential PET-OMat, first guess at the structure, which DFT may not use (24 atoms): 17 s on 4 vCPUs (AMD EPYC).", "The learned potential PET-OMat, screening and relaxations of candidate slabs, 3 runs (at most 96 atoms): from 1.8 min (1 face) to 4.5 min (15 faces) on 16 vCPUs, summing to 8.9 min.", "r²SCAN+U relaxation in a fixed cell, 6 runs (spin-polarised): from 58 s (24 atoms, 40 k-points, 6 steps) to 13 min (120 atoms, 8 k-points, cell with vacuum, 7 steps) on 16 vCPUs (AMD EPYC), summing to 30 min.", "r²SCAN+U single point, 9 runs (spin-polarised): from 24 s (24 atoms, 40 k-points) to 10 min (120 atoms, 15 k-points, cell with vacuum) on 16 vCPUs (AMD EPYC), summing to 26 min.", "r²SCAN+U single point with band energies (120 atoms, 15 k-points, bands at 22 k-points, spin-polarised, cell with vacuum): 17 min on 16 vCPUs (AMD EPYC).", "r²SCAN+U single point with band energies (24 atoms, 30 k-points, bands at 1 k-point, spin-polarised): 43 s on 4 vCPUs (AMD EPYC).", "HSE06 single point with band energies (24 atoms, 30 k-points, bands at 1 k-point, spin-polarised): 2.1 min on 16 vCPUs (AMD EPYC).", "HSE06 single point, with its SCF unconverged, 2 runs (72 atoms, 6 k-points, spin-polarised, cell with vacuum): 12 to 18 min each on 32 vCPUs (AMD EPYC).", "r²SCAN+U single point, with its SCF unconverged, 2 runs (120 atoms, 8 k-points, spin-polarised, cell with vacuum): 47 to 72 min each on 32 vCPUs (AMD EPYC).", "r²SCAN+U single point, out of memory (120 atoms, 8 k-points, spin-polarised, cell with vacuum): 14 s on 32 vCPUs (AMD EPYC).", "Together these used 102 vCPU-hours."]}}